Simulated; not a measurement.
{"formula": "CoPd2Pt8", "space_group": "C2/m", "property": "magnetic ground state among collinear orders", "method": {"name": "r²SCAN", "program": "dft", "known_error": "On metals of V to Ni other than oxides and halides in our tests, it told rightly whether a magnet has a net moment or is an antiferromagnet in 82 of 96, made strong magnets' net moments 14% too large on average, and gave moments to 13 of 22 that have no magnetic order. Its competing phases and elements may have used any of our builds. Put on one zero, their energies agreed within 0.13 meV per atom in nine of ten, but about one magnetic run in fifty ended in another state."}, "notes": ["The moments are spins alone, and a site's is that within a sphere whose radius is about 0.4 of its atom's shortest bond.", "A label such as Pt1 counts that element's sites, in the structure's order.", "The values with spin–orbit coupling rest on a further run, with no atom moved and the spins started along c. All the others leave it out.", "Moments that are too large can reverse the polarisation's sign, as they do in iron.", "r²SCAN puts the magnetic metals Cr, Fe and Co too low in energy beside many of their compounds, so one that has been made can seem unstable, most of all where that element is among its competing phases.", "In our tests r²SCAN made most magnetic metals' net moments too large, a few by over half. A weak moment can be several times too large, and even a large one may not be real."], "caution": "Some of these results are doubtful; see the notes after them.", "values": {"magnetic_order": "ferromagnetic", "kind_of_order_is_decided_in_this_method": true, "net_moment_μB_per_formula_unit": 4.77, "magnetisation_T": 0.34, "site_moments_μB": {"Co": 2.33, "Pd": 0.21, "Pt1": 0.27, "Pt2": 0.24, "Pt3": 0.3, "Pt4": 0.29}, "spin_polarisation_at_fermi_level_percent": -12, "with_spin_orbit": {"sizes_of_spin_moments_μB": {"Co": 2.3, "Pd": 0.15, "Pt": 0.2}, "net_spin_moment_μB_per_formula_unit": 4.08}, "without_it_on_the_same_k_points": {"sizes_of_spin_moments_μB": {"Co": 2.33, "Pd": 0.23, "Pt": 0.29}, "net_spin_moment_μB_per_formula_unit": 4.92}, "list_of_orders": [{"order": "parallel spins", "energy_meV_per_magnetic_atom": 0}, {"order": "spins opposed in none of the Co–Co pairs at 3.88 Å, none at 6.20 Å and 1/4 at 7.32 Å", "energy_meV_per_magnetic_atom": 27}, {"order": "spins opposed in none of the Co–Co pairs at 3.88 Å, none at 6.20 Å and half at 7.32 Å", "energy_meV_per_magnetic_atom": 35}, {"order": "spins opposed in none of the Co–Co pairs at 3.88 Å, all at 6.20 Å and half at 7.32 Å", "energy_meV_per_magnetic_atom": 38}, {"order": "spins opposed in all of the Co–Co pairs at 3.88 Å, all at 6.20 Å and 1/4 at 7.32 Å", "energy_meV_per_magnetic_atom": 68}]}, "structure": {"cell": {"a": 14.132, "b": 3.885, "c": 6.201, "beta": 105.25}, "sites": [["Co", "2a", 0, 0, 0], ["Pd", "4i", 0.2758, 0, 0.3671], ["Pt", "4i", 0.0895, 0, 0.4407], ["Pt", "4i", 0.1799, 0, 0.9112], ["Pt", "4i", 0.3675, 0, 0.8262], ["Pt", "4i", 0.4553, 0, 0.2707]], "relaxed_in": "r²SCAN", "starting_structure": "a calculated one from the Alexandria database"}, "ground_state": {"method": "r²SCAN", "program": "dft", "energy_above_hull_meV_per_atom": 9}, "notes_on_the_results": {"notes": ["By their coarse meshes of k-points, the list's energies can be several meV off.", "The polarisation is averaged over about 0.1 eV, and is negative since it favours the minority spin.", "This is the lowest state found from eight collinear starts. The list's distances and energies, per Co, are from rougher runs with fewer k-points, on the structure relaxed from parallel spins. With the two compared states relaxed and with the full k-points, the best other state of short period (spins opposed in none of the pairs at 3.88 Å, none at 6.20 Å and half at 7.32 Å) lies 35 meV per Co higher. An order that turns over less often, as with two layers up and two down, or unevenly, as with one spin in four, lies closer to parallel spins, at +27 meV per Co in the rougher runs, but isn't counted as the best other state. The list leaves out further states, from +41 up."]}}